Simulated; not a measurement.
{"formula": "HfAu4Al3", "space_group": "R-3m", "property": "optical response and colour of a metal", "method": {"name": "r²SCAN", "program": "dft", "known_error": "In our tests on 21 metals, its reflectance near 633 nm missed the measured one by 4 percentage points in the median, but by 19 to 28 in copper, TiN and AuAl₂, and in an earlier test by 38 in VN."}, "notes": ["The spectrum is that of independent particles, without local fields or spin–orbit coupling. The free electrons' damping isn't calculated, but taken as 0.1 eV. The transitions between bands are smeared by 0.1 eV, and their lifetimes, which would smooth peaks and dips, are left out.", "A reflectance is a flat surface's at normal incidence, and the colour is that of its mirror reflection in daylight. They and ε are means over polarisations. The film is free-standing and has that mean ε, and the sunlight is AM1.5G. The sphere is far smaller than the wavelength, and a value for a range is a mean over photon energy.", "r²SCAN puts the filled d bands of Au too high, so any transitions from them begin too low, in a true metal by some tenths of an eV.", "The lowest plasmon is taken as the first energy at which ε₁ rises through zero with an ε₂ under 2, or under 5 if that zero is sharp. The strongest peak of energy loss can lie far higher. Over 8 eV ε₁ often grazes zero, so the plasmon can be many eV wide, and another zero could have counted. Its energy hasn't been tested against measurement."], "structure": {"cell": {"a": 4.396, "c": 24.408}, "sites": [["Hf", "3a", 0, 0, 0], ["Au", "6c", 0, 0, 0.129], ["Au", "6c", 0, 0, 0.3891], ["Al", "3b", 0, 0, 0.5], ["Al", "6c", 0, 0, 0.2535]], "relaxed_in": "r²SCAN", "starting_structure": "a calculated one from the Alexandria database"}, "values": {"unscreened_plasma_energy_of_free_electrons_eV": 5.01, "least_unscreened_plasma_energy_over_polarisations_eV": 4.53, "polarisation_of_plasmon_and_onset": "across c", "lowest_plasmon_eV": 14.69, "interband_onset_eV": null, "reflectance_percent": {"450 nm": 60, "550 nm": 63, "633 nm": 61, "650 nm": 61}, "permittivity_at_633_nm": {"ε1": -4.3, "ε2": 28}, "interband_ε2": {"0.5 eV": 69, "0.75 eV": 69, "1 eV": 37, "1.25 eV": 34, "1.5 eV": 30, "2 eV": 27, "3 eV": 15, "5 eV": 5.0}, "plasmonic_quality_−ε1/ε2_at_633_nm": 0.16, "colour_CIELAB": {"L*": 83, "a*": -1, "b*": 2, "C*": 2}, "sunlight_absorbed_by_an_opaque_piece_percent": 35, "daylight_through_a_10_nm_film_percent": 17, "width_of_hyperbolic_range_eV": 0.0, "absorption_of_a_small_sphere_in_water_um2_per_um3": {"400 to 700 nm": 13, "700 to 1350 nm": 4.5}, "mean_interband_ε2_from_800_to_2500_nm": 47}, "ground_state": {"method": "r²SCAN", "program": "dft", "energy_above_hull_meV_per_atom": 95, "magnetic_order": "none"}, "notes_on_the_results": {"notes": ["The free electrons' plasma energy is 5.01 eV (5.2 across c and 4.5 along c). The plasmon is given for light polarised across c, where the crystal conducts best. That polarisation's ε₁ first rises through zero at 1.93 eV, but with an ε₂ of 24 that is too damped to count as a plasmon. The lowest zero that is sharp, or has little loss, is the plasmon at 14.69 eV.", "Up to 8 eV, the mean ε₂ of the transitions between bands has a local peak of 74 at 0.6 eV. For light polarised across c, the ε₂ of the transitions between bands is already over 1 at 0.3 eV, the lowest energy that is looked at, so no onset is given. A clear window, in which it stays under 1 just above the plasmon, is looked for only where the plasmon lies under 5 eV.", "At 633 nm, by axis, ε is 0.32 + 24i across c and −14 + 35i along c. Depending on the polarisation, it reflects 56% across c and 70% along c, a contrast of 13 points by the unrounded values.", "The absorption of a small sphere of it in water has no strong, clear peak between 0.5 and 5 eV, but rises to 104 μm² per μm³ by 5 eV. The sphere's plasmon needs ε₁ near −3.5 and a small ε₂.", "From 6.58 eV to 6.84 eV, ε₁ is negative for one polarisation and positive for another, and that is the widest of several such stretches. But to count as hyperbolic it has to be larger in size than ε₂ in both, and no such range is 0.05 eV wide. Within that stretch it comes nearest at 6.68 eV, where ε is −0.34 + 4.5i across c and 0.26 + 3.4i along c.", "The remaining notes are on the crystal's structure and ground state.", "The crystal's relaxation began in space group C2/m with 8 atoms in the primitive cell, and ended within 0.03 Å of the higher symmetry of space group R-3m."]}, "run_times": {"this_property": ["r²SCAN single point with independent-particle optics (8 atoms, 500 k-points, 103 bands, k·p interpolation between the k-points): 1.8 min on 4 vCPUs (AMD EPYC)."]}}